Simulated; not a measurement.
{"formula": "Gd2CBr", "space_group": "P6_3/mmc", "property": "Raman spectrum", "method": {"name": "harmonic modes at Γ, from force constants by displacements in r²SCAN", "program": "The DFT code, with our own scripts for the modes and their symmetries", "known_error": "In our tests on 8 metals, half of 23 measured Raman lines were met within 2.1%, but three were 13 to 15% off."}, "notes": ["The lines' areas aren't calculated.", "Scattering by magnons is left out.", "The k-points can move a metal's low modes far: in our tests a denser mesh raised one by half in one metal, and made a large imaginary one real in another.", "The remaining notes are on the crystal's structure and ground state.", "r²SCAN can choose the wrong magnetic order in a metal."], "caution": "Some of these results are doubtful; see the notes after them.", "structure": {"cell": {"a": 3.733, "c": 14.295}, "sites": [["Gd", "4f", "1/3", "2/3", 0.5899], ["C", "2a", 0, 0, 0], ["Br", "2c", "1/3", "2/3", 0.25]], "relaxed_in": "r²SCAN", "starting_structure": "a calculated one from the Materials Project"}, "values": {"lines_allowed_by_symmetry": 4, "strongest_line_cm-1": null, "strongest_line_percent_of_area": null, "strongest_line_efficiency_1e-9_per_cm_per_sr": null, "total_efficiency_1e-9_per_cm_per_sr": null, "lines": [{"frequency_cm-1": 75, "symmetry": "E2g", "kinetic_energy_and_motion": "Br 86%"}, {"frequency_cm-1": 107, "symmetry": "E1g", "kinetic_energy_and_motion": "Gd 100%"}, {"frequency_cm-1": 111, "symmetry": "E2g", "kinetic_energy_and_motion": "Gd 86%"}, {"frequency_cm-1": 177, "symmetry": "A1g", "kinetic_energy_and_motion": "Gd 100%"}], "optical_modes_by_where_symmetry_allows_them": {"Raman": "A1g + E1g + 2E2g", "infrared": "2A2u + 2E1u", "neither Raman nor infrared": "2B1g + 2B2u + 2E2u"}}, "ground_state": {"method": "r²SCAN", "program": "dft", "energy_above_hull_meV_per_atom": 0, "magnetic_order": "ferromagnetic"}, "notes_on_the_results": {"notes": ["In r²SCAN the crystal has no gap, so any laser would be in resonance.", "A separate calculation of its harmonic spectrum, by frozen waves, found no imaginary mode at its own wavevectors."]}, "run_times": {"this_property": ["r²SCAN finite-difference Γ-point phonons with their ground state (8 atoms, 676 k-points, spin-polarised): 6.3 min on 16 vCPUs (Intel Xeon)."]}}